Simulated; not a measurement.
{"material": "amorphous SiO₂/largely crystalline HfO₂ with an oxide layer of 75% La and 25% Zr", "family": "dipole layers between amorphous silica and largely crystalline hafnia", "design": {"dopant": "La", "codopant": "Zr", "share": 25}, "added_cations_1e14_per_cm2": {"La": 5.44, "Zr": 1.81}, "method": "Learned potentials made this structure. NEP89 quenched the two films, and PET-MAD relaxed them, and then, with every mass set to 25 u, melted the middle of the stack at 5000 K, held it at 3200 K for 4.5 ps, cooled it to 1400 K in 9 ps and then to 100 K, and relaxed it. r²SCAN at 500 eV (PAW, Γ point, dipole correction) then relaxed it for up to 12 steps, towards 0.12 eV/Å. Atoms tagged 0 stayed where the potentials put them, and those tagged 2 moved as one body. The undoped stacks' and crystalline oxides' values were calculated beforehand in the DFT code, with the same PAW files. A threshold shift is the vacuum step of a blank, which is the same stack with a layer of HfO₂, less this stack's.", "check_against_measurements": "This method missed its check: for six elements, differences between mean shifts were 0.32 V off, where 0.25 was allowed and predicting no change gives 0.44. That supports a large change's direction, and not its size. The other quantities are unchecked. No measured shift was compared for Zr.", "limits": "There is no silicon channel, gate metal or fixed charge, and the layer was put at the interface by hand. The potentials have no explicit long-range electrostatics. PET-MAD's energies favour large dipoles more than r²SCAN's do, so it probably exaggerates differences between layers. The slab's free faces can set its gap. The melt's height is fixed by an assumed volume for each oxide, which the added thickness mostly repeats.", "note": "This is one small glass. Its step scatters from glass to glass by 0.6 to 1.2 V, depending on the layer, so only the mean of many is a prediction. A state's shares are as the DFT code divides it among the atoms, and another division would give other shares.", "zero_of_the_shifts": "The blank only adds HfO₂ to HfO₂, which should shift nothing, yet its vacuum step lies 0.26 ± 0.05 V from that of the stack with no layer, for an unknown cause. So the zero of these shifts is unsure by about that much, and those from the blank were mostly more negative than the measured ones.", "threshold_shift_of_all_cells_V": {"mean": -0.582, "standard_error": 0.071, "cells": 128, "mean_from_the_stack_with_no_layer": -0.317}, "r2SCAN": {"vacuum_step_hafnia_less_silica_eV": -1.233, "slab_gap_eV": 3.901, "highest_filled_state_shares": {"Si": 0.02, "O": 0.93, "Hf": 0.0, "Zr": 0.0, "La": 0.05}, "lowest_empty_state_shares": {"Si": 0.0, "O": 0.38, "Hf": 0.62, "Zr": 0.0, "La": 0.0}, "threshold_shift_V": -0.909, "largest_force_left_eV_per_angstrom": 0.091, "dopants": {"La": {"effective_coordination_number": 4.68, "oxygen_bond_angstrom": 2.411, "share_of_its_oxygens_on_Si": 0.65, "share_of_its_oxygens_on_Hf": 0.38}, "Zr": {"effective_coordination_number": 5.05, "oxygen_bond_angstrom": 2.068, "share_of_its_oxygens_on_Si": 0.5, "share_of_its_oxygens_on_Hf": 0.4}}, "Si_O_Si_bridges": 39, "oxygens_on_one_Si": 18, "O_O_bonds": 0}, "structure_from_the_learned_potentials": {"cell_angstrom": [10.5, 10.5, 30.0], "elements": "Si Si O O O Si O Si Si O O Si O O Si O O O O O O Si O O Si Si Si Si O O O Si O O O O Si O Si O O O O O Si O O O Si O O Si O Si O O Si O O O Si O Si O O O O O Si O Si O Hf O Hf O O O O O O O O O Hf Hf Hf Hf O O O O O O O Hf Hf Hf O O O O O Hf Hf O O O O Hf O Hf O O O Hf O Hf Hf O Hf O O Hf O O O O Hf Hf Hf O Hf O O O O O Hf O Hf O O O Zr La O O O La O O O O Zr La O O La O La O La O O", "tags": "110100111011100001001011010000100110001000000011011111000101111100111011111111111121212121222112112221222221222212122122121212212121112121111222111111111111111111111", "positions_angstrom": [[8.319, 7.735, 14.716], [5.709, 7.512, 9.762], [6.332, 1.3, 5.445], [6.231, 5.008, 13.225], [5.314, 8.679, 8.653], [4.929, 1.329, 6.299], [8.228, 3.32, 14.043], [8.201, 2.848, 10.448], [3.453, 1.132, 11.24], [9.841, 3.925, 7.172], [7.225, 3.236, 11.645], [6.977, 8.956, 12.32], [9.703, 2.552, 11.245], [1.359, 10.039, 5.692], [8.41, 9.022, 7.639], [3.289, 8.158, 5.872], [5.456, 6.79, 6.669], [8.828, 5.229, 12.306], [3.045, 9.826, 7.885], [9.927, 9.384, 7.21], [4.523, 6.504, 10.254], [8.284, 3.799, 7.634], [1.833, 1.422, 10.988], [1.653, 7.3, 13.021], [10.483, 0.13, 6.337], [2.143, 8.21, 14.227], [7.74, 1.018, 6.22], [6.879, 6.454, 7.363], [4.402, 2.863, 6.379], [0.426, 1.409, 7.207], [10.183, 0.34, 10.081], [3.821, 6.833, 6.651], [3.861, 0.31, 5.609], [6.502, 9.877, 17.208], [7.208, 7.028, 15.669], [8.003, 7.577, 7.034], [0.567, 2.962, 7.599], [3.082, 6.84, 8.13], [0.417, 1.795, 10.36], [7.867, 2.301, 7.206], [8.279, 9.181, 9.231], [9.19, 0.723, 5.466], [6.716, 6.516, 8.982], [3.444, 5.372, 6.025], [4.472, 10.071, 8.658], [1.948, 3.514, 7.024], [7.774, 7.879, 13.18], [4.085, 0.093, 10.129], [2.856, 9.693, 6.255], [3.688, 4.87, 14.81], [7.829, 1.355, 9.865], [3.322, 5.766, 9.348], [6.247, 8.238, 11.087], [7.886, 10.248, 16.436], [8.104, 3.951, 9.226], [0.556, 2.949, 9.217], [3.469, 4.04, 6.974], [3.515, 0.246, 12.603], [7.447, 10.14, 7.001], [1.453, 9.686, 14.356], [7.634, 4.33, 12.893], [4.257, 2.488, 11.336], [2.341, 3.94, 14.712], [9.756, 7.015, 14.759], [3.98, 4.497, 8.48], [5.157, 0.792, 7.833], [2.293, 5.335, 10.474], [8.121, 10.032, 11.721], [4.373, 9.988, 13.74], [7.414, 4.981, 6.938], [8.6, 10.456, 10.194], [3.789, 8.49, 14.029], [7.494, 6.631, 20.462], [7.258, 7.627, 18.702], [7.548, 1.387, 20.4], [4.399, 0.16, 18.635], [7.96, 10.017, 19.699], [9.35, 4.819, 16.758], [8.327, 9.367, 15.127], [1.022, 7.906, 18.781], [5.824, 5.48, 20.708], [0.988, 2.53, 18.638], [2.43, 9.649, 24.546], [5.915, 8.014, 20.876], [2.428, 2.964, 23.021], [2.239, 4.214, 19.056], [5.927, 8.213, 23.026], [9.523, 8.907, 18.818], [4.178, 6.81, 22.54], [4.256, 2.806, 18.742], [9.429, 9.645, 24.551], [7.677, 9.332, 22.733], [2.427, 1.588, 24.493], [9.409, 7.635, 20.665], [2.453, 2.803, 20.839], [4.18, 0.299, 24.118], [2.456, 9.401, 19.039], [7.865, 6.03, 17.312], [2.428, 6.839, 24.496], [0.678, 9.332, 22.73], [0.681, 6.811, 22.539], [9.407, 2.232, 20.733], [0.678, 4.082, 22.728], [5.928, 2.965, 23.021], [7.679, 0.298, 24.119], [2.426, 4.397, 24.547], [7.676, 6.812, 22.54], [2.099, 5.249, 17.295], [4.177, 1.561, 22.537], [7.678, 5.548, 24.119], [0.68, 1.56, 22.535], [9.428, 2.964, 23.02], [0.428, 5.099, 19.382], [5.929, 4.393, 24.55], [5.943, 2.78, 20.875], [4.178, 5.548, 24.121], [7.679, 1.56, 22.536], [5.95, 9.323, 19.183], [0.679, 5.548, 24.118], [9.429, 6.835, 24.493], [0.817, 1.503, 20.37], [4.178, 4.083, 22.732], [2.494, 8.046, 20.889], [9.428, 8.214, 23.024], [2.576, 0.29, 20.49], [4.181, 9.335, 22.729], [9.428, 1.584, 24.489], [4.17, 8.095, 18.826], [2.429, 8.215, 23.023], [4.207, 1.482, 20.335], [0.679, 0.299, 24.117], [9.486, 7.365, 17.426], [4.148, 6.69, 20.396], [7.153, 2.317, 18.613], [5.928, 9.642, 24.555], [0.003, 1.551, 15.453], [9.429, 4.395, 24.548], [2.518, 5.507, 20.663], [5.914, 4.121, 19.15], [0.338, 10.225, 19.584], [0.849, 6.694, 20.407], [5.929, 1.583, 24.488], [7.679, 4.083, 22.73], [5.925, 6.834, 24.496], [0.468, 6.223, 16.391], [9.446, 2.636, 17.351], [7.856, 5.088, 19.24], [7.603, 1.252, 15.85], [4.186, 5.336, 18.816], [8.933, 1.318, 13.829], [9.181, 10.317, 17.388], [5.809, 0.239, 20.669], [6.18, 4.817, 17.216], [4.166, 0.35, 15.105], [1.833, 0.699, 15.613], [0.533, 5.437, 12.522], [2.045, 10.331, 17.313], [2.046, 7.434, 15.684], [5.22, 1.534, 16.832], [0.938, 4.77, 14.948], [4.254, 4.546, 12.229], [2.631, 2.608, 15.627], [4.167, 6.23, 16.543], [2.2, 3.675, 13.104], [5.943, 9.843, 13.225]]}, "structure_after_r2SCAN": {"cell_angstrom": [10.5, 10.5, 30.0], "elements": "Si Si O O O Si O Si Si O O Si O O Si O O O O O O Si O O Si Si Si Si O O O Si O O O O Si O Si O O O O O Si O O O Si O O Si O Si O O Si O O O Si O Si O O O O O Si O Si O Hf O Hf O O O O O O O O O Hf Hf Hf Hf O O O O O O O Hf Hf Hf O O O O O Hf Hf O O O O Hf O Hf O O O Hf O Hf Hf O Hf O O Hf O O O O Hf Hf Hf O Hf O O O O O Hf O Hf O O O Zr La O O O La O O O O Zr La O O La O La O La O O", "tags": "110100111011100001001011010000100110001000000011011111000101111100111011111111111121212121222112112221222221222212122122121212212121112121111222111111111111111111111", "positions_angstrom": [[8.393, 7.866, 14.628], [5.716, 7.523, 9.761], [6.332, 1.3, 5.445], [6.3, 5.119, 13.064], [5.314, 8.679, 8.653], [4.929, 1.329, 6.299], [8.392, 3.592, 13.998], [8.244, 2.845, 10.437], [3.507, 1.182, 11.198], [9.841, 3.925, 7.172], [7.32, 3.16, 11.7], [7.017, 9.009, 12.273], [9.746, 2.527, 11.23], [1.359, 10.039, 5.692], [8.41, 9.022, 7.639], [3.289, 8.158, 5.872], [5.456, 6.79, 6.669], [8.849, 5.296, 12.013], [3.045, 9.826, 7.885], [9.927, 9.384, 7.21], [4.525, 6.513, 10.243], [8.284, 3.799, 7.634], [1.881, 1.427, 10.96], [1.791, 7.341, 12.895], [10.483, 0.13, 6.337], [2.249, 8.275, 14.093], [7.74, 1.018, 6.22], [6.879, 6.454, 7.363], [4.402, 2.863, 6.379], [0.426, 1.409, 7.207], [10.229, 0.33, 10.045], [3.821, 6.833, 6.651], [3.861, 0.31, 5.609], [6.56, 10.06, 17.084], [7.277, 7.19, 15.594], [8.003, 7.577, 7.034], [0.567, 2.962, 7.599], [3.082, 6.84, 8.13], [0.462, 1.78, 10.342], [7.867, 2.301, 7.206], [8.279, 9.181, 9.231], [9.19, 0.723, 5.466], [6.716, 6.516, 8.982], [3.444, 5.372, 6.025], [4.472, 10.071, 8.658], [1.948, 3.514, 7.024], [7.825, 7.919, 13.1], [4.107, 0.089, 10.128], [2.856, 9.693, 6.255], [3.758, 4.944, 14.714], [7.884, 1.366, 9.818], [3.323, 5.772, 9.338], [6.252, 8.278, 11.069], [7.922, 10.422, 16.279], [8.104, 3.951, 9.226], [0.556, 2.949, 9.217], [3.469, 4.04, 6.974], [3.594, 0.361, 12.592], [7.447, 10.14, 7.001], [1.557, 9.748, 14.199], [7.716, 4.454, 12.778], [4.309, 2.54, 11.222], [2.393, 4.034, 14.636], [9.831, 7.141, 14.657], [3.98, 4.497, 8.48], [5.157, 0.792, 7.833], [2.285, 5.348, 10.45], [8.159, 10.077, 11.682], [4.457, 10.066, 13.694], [7.414, 4.981, 6.938], [8.644, 10.468, 10.161], [3.9, 8.554, 13.945], [7.577, 6.866, 20.342], [7.346, 7.844, 18.584], [7.636, 1.619, 20.26], [4.455, 0.367, 18.527], [8.047, 10.25, 19.567], [9.433, 4.997, 16.682], [8.377, 9.508, 14.996], [1.118, 8.129, 18.641], [5.903, 5.723, 20.593], [1.048, 2.759, 18.515], [2.517, 9.902, 24.414], [6.0, 8.256, 20.751], [2.514, 3.218, 22.888], [2.297, 4.441, 18.967], [6.014, 8.467, 22.894], [9.607, 9.134, 18.674], [4.265, 7.064, 22.408], [4.348, 3.016, 18.612], [9.516, 9.898, 24.419], [7.764, 9.586, 22.601], [2.514, 1.842, 24.361], [9.493, 7.884, 20.534], [2.53, 3.044, 20.707], [4.267, 0.553, 23.986], [2.546, 9.629, 18.912], [7.96, 6.216, 17.229], [2.515, 7.092, 24.364], [0.765, 9.586, 22.598], [0.768, 7.065, 22.407], [9.488, 2.459, 20.609], [0.765, 4.336, 22.596], [6.015, 3.219, 22.888], [7.766, 0.552, 23.987], [2.512, 4.651, 24.415], [7.763, 7.066, 22.408], [2.19, 5.419, 17.188], [4.264, 1.815, 22.404], [7.765, 5.802, 23.987], [0.767, 1.814, 22.403], [9.515, 3.218, 22.888], [0.502, 5.351, 19.27], [6.016, 4.647, 24.417], [6.03, 3.017, 20.743], [4.264, 5.802, 23.989], [7.766, 1.814, 22.404], [6.038, 9.547, 19.061], [0.766, 5.802, 23.986], [9.515, 7.089, 24.361], [0.887, 1.731, 20.236], [4.265, 4.336, 22.6], [2.581, 8.301, 20.755], [9.515, 8.468, 22.892], [2.645, 0.534, 20.361], [4.268, 9.588, 22.597], [9.515, 1.838, 24.357], [4.261, 8.307, 18.688], [2.516, 8.468, 22.891], [4.284, 1.704, 20.21], [0.766, 0.553, 23.984], [9.578, 7.552, 17.319], [4.234, 6.923, 20.267], [7.248, 2.526, 18.473], [6.014, 9.896, 24.422], [0.048, 1.65, 15.242], [9.516, 4.649, 24.415], [2.594, 5.76, 20.548], [5.991, 4.35, 19.046], [0.417, 10.459, 19.433], [0.932, 6.951, 20.279], [6.016, 1.836, 24.356], [7.766, 4.336, 22.598], [6.012, 7.087, 24.363], [0.553, 6.376, 16.315], [9.53, 2.78, 17.145], [7.934, 5.306, 19.152], [7.614, 1.416, 15.685], [4.263, 5.546, 18.714], [8.89, 1.508, 13.651], [9.218, 10.513, 17.233], [5.896, 0.478, 20.537], [6.258, 5.028, 17.11], [4.242, 0.42, 15.056], [1.878, 0.788, 15.43], [0.554, 5.523, 12.456], [2.083, 10.494, 17.16], [2.133, 7.536, 15.56], [5.242, 1.726, 16.722], [1.013, 4.884, 14.895], [4.287, 4.588, 12.168], [2.695, 2.7, 15.537], [4.257, 6.389, 16.411], [2.215, 3.734, 13.041], [6.02, 9.93, 13.178]]}, "run_times": ["melt and quench of 2 cells with the learned potential PET-MAD, 64 runs (165 atoms): 2,070 to 5,464 s each on 4 vCPUs (AMD EPYC, Intel Xeon).", "r²SCAN relaxation, 128 runs (165 atoms): 116 to 907 s each on 16 vCPUs (AMD EPYC, Intel Xeon).", "HSE06 single point, 4 runs (165 atoms): 551 to 879 s each on 16 vCPUs (AMD EPYC, Intel Xeon)."]}